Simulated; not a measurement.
{"formula": "SrAcMo2O8", "space_group": "I-4m2", "property": "magnetic ground state among collinear orders", "method": {"name": "r²SCAN+U (U = 2.7 eV on Mo)", "program": "dft", "known_error": "On oxides and halides with a U in our tests, it told rightly whether a magnet has a net moment or is an antiferromagnet in 158 of 184, missed measured ordered moments by 0.3 μB on average, and gave an order to 10 of 11 that really have none."}, "notes": ["The moments are spins alone, and a site's is that within a sphere whose radius is about 0.4 of its atom's shortest bond. That holds only a third to three quarters of a 4d or 5d ion's spin.", "A label such as Mo1 counts that element's sites, in the structure's order.", "The values with spin–orbit coupling rest on a further run, with no atom moved and the spins started along c. All the others leave it out.", "The gap in r²SCAN+U may be too narrow, but a U on Mo or W can also open a gap in a crystal that is really a metal.", "A U can give moments to a compound with one d electron that really has none, as it does the metal SrVO₃, and VO₂, whose ions really pair."], "caution": "Some of these results are doubtful; see the notes after them.", "values": {"magnetic_order": "antiferromagnetic", "kind_of_order_is_decided_in_this_method": true, "net_moment_μB_per_formula_unit": 0.0, "site_moments_μB": {"Mo1": [0.45, -0.45]}, "with_spin_orbit": {"sizes_of_spin_moments_μB": {"Mo": {"from": 0.0, "to": 0.45}}}, "without_it_on_the_same_k_points": {"sizes_of_spin_moments_μB": {"Mo": {"from": 0.0, "to": 0.45}}}, "list_of_orders": [{"order": "the ground state's order (spins opposed in all of the Mo1–Mo1 pairs at 6.45 Å and none at 6.95 Å)", "energy_meV_per_magnetic_atom": -4.9}, {"order": "spins opposed in half of the Mo1–Mo1 pairs at 6.45 Å and none at 6.95 Å", "energy_meV_per_magnetic_atom": -2.9}, {"order": "spins opposed in half of the Mo1–Mo1 pairs at 6.45 Å and all at 6.95 Å", "energy_meV_per_magnetic_atom": -2.8}, {"order": "parallel spins", "energy_meV_per_magnetic_atom": 0}]}, "structure": {"cell": {"a": 7.677, "c": 6.954}, "sites": [["Sr", "2a", 0, 0, 0], ["Ac", "2c", 0, 0.5, 0.25], ["Mo", "2b", 0, 0, 0.5], ["Mo", "2d", 0, 0.5, 0.75], ["O", "8i", 0.1809, 0, 0.6729], ["O", "8i", 0.3218, 0, 0.0892]], "relaxed_in": "r²SCAN+U (U = 2.7 eV on Mo)", "starting_structure": "a calculated one from the Alexandria database"}, "ground_state": {"method": "r²SCAN+U", "program": "dft", "energy_above_hull_meV_per_atom": 76}, "notes_on_the_results": {"notes": ["By their coarse meshes of k-points, the list's energies can be several meV off.", "Spins are opposed in all of the Mo1–Mo1 pairs at 6.45 Å and in none at 6.95 Å. The spins form alternating (100) layers, 3.8 Å apart. With its spins parallel, the net moment is 1.00 μB per formula unit, which counts the spin outside the spheres too.", "This is the lowest state found from five collinear starts. The list's distances and energies, per magnetic atom, are from rougher runs with fewer k-points, on the structure relaxed from parallel spins. With the full k-points, and relaxed only where that promised a gain, this state lies 4.9 meV per magnetic atom below parallel spins. Relaxing this order promised next to no gain, so its structure is the one to which the parallel start relaxed. The list leaves out the state without moments, which lies at +521. The atoms that count as magnetic here are half of the Mo.", "The electrons with a U may settle in several states, and this is the lowest that a search found in this cell."]}}